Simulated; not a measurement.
{"formula": "K3BAs2", "space_group": "C2/c", "property": "point defect", "of": {"defect": "interstitial H"}, "method": {"name": "DD-RSH-CAM supercell at one k-point, with the atoms held where r²SCAN+rVV10 left them after a search in PBEsol, and corrected for its size", "program": "VASP 6.6.1, with our DFT code for the band gap and the permittivities, and pydefect 0.10.1 for the correction", "known_error": "Hydrogen's levels were 0.13 eV from measured ones on average in eight semiconductors."}, "notes": ["Charges from +1 to −1 were calculated, in a supercell of 48 atoms whose images lie 10.5 Å apart. There, at one mean-value k-point, away from Γ, VASP relaxed ten defect structures with PBEsol, and then, with r²SCAN+rVV10, the best at each charge that the defect held. A relaxation stops, often at its first step in the second functional, once it is predicted to gain under 4 meV more in the first or 8 meV in the second, and that gain is counted. One that runs out of steps may have up to 50 meV left. The size correction (after Kumagai and Oba) uses a static permittivity of 6.6 to 11.4 by axis.", "Only its likeliest places were calculated, so a lower one may have been missed. Only the nearest neighbours are listed, so longer bonds may be left out.", "The remaining notes are on the crystal's structure and ground state.", "The gap in r²SCAN+rVV10 is typically 20 to 30% too narrow, by our tests."], "caution": "Some of these results are doubtful; see the notes after them.", "structure": {"cell": {"a": 9.483, "b": 8.987, "c": 9.194, "beta": 111.88}, "sites": [["K", "4e", 0, 0.1475, 0.25], ["K", "8f", 0.2025, 0.4467, 0.982], ["B", "4e", 0, 0.7838, 0.25], ["As", "8f", 0.1324, 0.2214, 0.6424]], "relaxed_in": "r²SCAN+rVV10", "starting_structure": "a calculated one from the Materials Project"}, "values": {"host_band_gap_eV": 2.81, "stable_charges": [1, 0, -1], "transition_levels": [{"charges": "+1/0", "above_valence_band_eV": 1.1, "below_conduction_band_eV": 1.71}, {"charges": "0/-1", "above_valence_band_eV": 1.3, "below_conduction_band_eV": 1.51}]}, "ground_state": {"method": "r²SCAN+rVV10", "program": "our DFT code", "energy_above_hull_meV_per_atom": 0, "magnetic_order": "none"}, "notes_on_the_results": {"notes": ["VASP then ran DD-RSH-CAM on three of the defect's structures and on the perfect cell, with the atoms held. Those are the states that were stable in r²SCAN or might become so, and the hybrid hasn't tested any other charge. The valence-band top is the perfect cell's highest level, moved by r²SCAN's step from its k-point to the true top, and the gap of 2.8 eV is DD-RSH-CAM's by our DFT code. DD-RSH-CAM's share of exact exchange falls from 100% at short range to 23% at long range, which is the inverse of the crystal's electronic permittivity, and is half way between at 0.4 Å.", "As the Fermi level rises through the gap, the defect's charge goes from +1 to 0, then −1. (+1/0) lies 1.10 eV above the valence-band top and 1.71 eV below the conduction-band bottom. (0/−1) lies 1.30 eV above the valence-band top and 1.51 eV below the conduction-band bottom.", "Counting from the valence-band top, the study from r²SCAN+rVV10's energies, in HSE06's gap of 2.1 eV, has (+1/0) at 0.54 eV; (0/−1) at 0.88 eV. That puts (+1/0) 1.56 eV and (0/−1) 1.23 eV below HSE06's conduction-band bottom.", "At a charge of +1, it has 1 As at 1.52 Å. At a charge of 0, with one unpaired electron and 82% of the atoms' spin on two As, it has 1 B at 1.21 Å, and one B atom has moved 0.9 Å towards it. At a charge of −1, it has 1 B at 1.23 Å.", "The charge 0 is stable by only 0.10 eV, which is within this method's error, so it may not be stable at all."]}, "run_times": {"this_property": ["Our DFT code, r²SCAN DFPT permittivity and Born charges with their ground state (12 atoms, 45 k-points, further k-points of its own for the field's response): 22 s on 16 vCPUs (AMD EPYC).", "Our DFT code, RPA@r²SCAN dielectric matrix at one q-point with its ground state (12 atoms, 2 k-points, 1,517 empty bands, 150 eV screening cutoff): 48 s on 16 vCPUs (AMD EPYC).", "Our DFT code, DD-RSH-CAM single point (12 atoms, 45 k-points): 2.9 min on 16 vCPUs (AMD EPYC).", "Our DFT code, DD-RSH-CAM's screened stand-in single point with band energies (12 atoms, 45 k-points, bands at 3 k-points): 3.6 min on 16 vCPUs (AMD EPYC).", "Our DFT code, r²SCAN single point, 2 runs (12 atoms): 8 s (32 k-points) and 21 s (128 k-points) on 4 vCPUs (AMD EPYC).", "Our DFT code, r²SCAN single point with band energies (12 atoms, 32 k-points, bands at 72 k-points): 10 s on 16 vCPUs (AMD EPYC).", "Our DFT code, r²SCAN single point with band energies, 2 runs (12 atoms, 32 k-points): 11 s (bands at 15 k-points) and 15 s (bands at 21 k-points) on 4 vCPUs (AMD EPYC).", "Our DFT code, HSE06 single point with band energies (12 atoms, 45 k-points, bands at 4 k-points): 2.8 min on 16 vCPUs (AMD EPYC).", "Our DFT code, r²SCAN single point with band energies (12 atoms, 75 k-points, bands at 4 k-points): 11 s on 4 vCPUs (AMD EPYC).", "Our DFT code, r²SCAN DFPT Γ-point phonons, permittivity and Born charges with their ground state (12 atoms, 45 k-points, further k-points of its own for the field's response): 36 s on 16 vCPUs (AMD EPYC).", "pydefect, finite-size charge corrections, 12 runs: 2 to 3 s each on 4 vCPUs, summing to 25 s.", "Its runs, timed or not, include those on the perfect crystal, and the semilocal search for the defect's structures."]}}